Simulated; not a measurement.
{"formula": "PdAl", "space_group": "P2_13", "property": "core-level shift in X-ray photoemission", "of": {"line": "Al 2p", "reference": "aluminium, in space group 225"}, "method": {"name": "r²SCAN without spin–orbit coupling, with a core electron lifted to the Fermi level on one atom in a supercell of 32 atoms, and the valence electrons relaxed (ΔSCF). Our own script subtracts the reference crystal's result", "program": "VASP 6.6.1", "known_error": "In our tests on 43 lines of metals it missed the measured shifts by 0.3 eV on average, and Pd's and Pt's in intermetallics were about 0.6 too high."}, "notes": ["A positive shift is a higher binding energy than the reference's. The initial-state part is from the level's depth in the ground state, and the screening part is positive where the hole is screened less well than in the reference. Satellites, vibrations and surfaces are left out.", "The level's depth is from the crystal's own cell, and the screening part from two runs of the supercell with the same settings, with the hole and without. There the hole's atom is a species of its own, and the others may have softer PAW files.", "The reference was calculated at its measured structure."], "structure": {"cell": {"a": 4.865}, "sites": [["Pd", "4a", 0.1022, 0.1022, 0.1022], ["Al", "4a", 0.4055, 0.4055, 0.4055]], "relaxed_in": "r²SCAN", "starting_structure": "a calculated one from the Materials Project"}, "values": {"binding_energy_from_the_fermi_level_eV": 72.57, "binding_energy_shift_eV": -0.13, "initial_state_part_eV": -0.45, "screening_part_eV": 0.31, "counted_from": "the Fermi level", "reference_counted_from": "the Fermi level"}, "ground_state": {"method": "r²SCAN", "program": "our DFT code", "energy_above_hull_meV_per_atom": 0, "magnetic_order": "none"}, "run_times": {"this_property": ["VASP, r²SCAN ground state with its core levels, 2 runs: 12 s (1 atom, 23×23×23 k-mesh) and 45 s (8 atoms, 686 k-points) on 16 vCPUs (AMD EPYC).", "VASP, r²SCAN ΔSCF core-level binding energy from a ground state and a core-hole run, 2 runs (4×4×4 k-mesh): 77 s (27 atoms) and 5.0 min (32 atoms) on 16 vCPUs (AMD EPYC).", "Together these used 1.9 vCPU-hours.", "Its runs, timed or not, include those on its reference."]}}